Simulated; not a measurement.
{"formula": "ZrRhPdSn", "space_group": "F-43m", "property": "optical response and colour of a metal", "method": {"name": "r²SCAN", "program": "dft", "known_error": "In our tests on 21 metals, its reflectance near 633 nm missed the measured one by 4 percentage points in the median, but by 19 to 28 in copper, TiN and AuAl₂, and in an earlier test by 38 in VN."}, "notes": ["The spectrum is that of independent particles, without local fields or spin–orbit coupling. The free electrons' damping isn't calculated, but taken as 0.1 eV. The transitions between bands are smeared by 0.1 eV, and their lifetimes, which would smooth peaks and dips, are left out.", "A reflectance is a flat surface's at normal incidence, and the colour is that of its mirror reflection in daylight. They and ε are means over polarisations. The film is free-standing and has that mean ε, and the sunlight is AM1.5G. The sphere is far smaller than the wavelength, and a value for a range is a mean over photon energy. The dip is the lowest clear local minimum from 390 to 750 nm, and its place is only rough.", "The lowest plasmon is taken as the first energy at which ε₁ rises through zero with an ε₂ under 2, or under 5 if that zero is sharp. The strongest peak of energy loss can lie far higher. Over 8 eV ε₁ often grazes zero, so the plasmon can be many eV wide, and another zero could have counted. Its energy hasn't been tested against measurement."], "structure": {"cell": {"a": 6.541}, "sites": [["Zr", "4a", 0, 0, 0], ["Rh", "4c", 0.25, 0.25, 0.25], ["Pd", "4d", 0.75, 0.75, 0.75], ["Sn", "4b", 0.5, 0.5, 0.5]], "relaxed_in": "r²SCAN", "starting_structure": "a calculated one from the Alexandria database"}, "values": {"unscreened_plasma_energy_of_free_electrons_eV": 3.65, "lowest_plasmon_eV": 14.38, "interband_onset_eV": null, "reflectance_percent": {"450 nm": 47, "550 nm": 48, "633 nm": 43, "650 nm": 43}, "permittivity_at_633_nm": {"ε1": 10, "ε2": 14}, "dip_in_reflectance": {"wavelength_nm": 740, "reflectance_percent": 39}, "interband_ε2": {"0.5 eV": 29, "0.75 eV": 31, "1 eV": 33, "1.25 eV": 18, "1.5 eV": 13, "2 eV": 14, "3 eV": 14, "5 eV": 14}, "colour_CIELAB": {"L*": 74, "a*": -3, "b*": 1, "C*": 3}, "sunlight_absorbed_by_an_opaque_piece_percent": 51, "daylight_through_a_10_nm_film_percent": 25, "absorption_of_a_small_sphere_in_water_um2_per_um3": {"400 to 700 nm": 11, "700 to 1350 nm": 7.0}, "mean_interband_ε2_from_800_to_2500_nm": 25}, "ground_state": {"method": "r²SCAN", "program": "dft", "energy_above_hull_meV_per_atom": 68, "magnetic_order": "none"}, "notes_on_the_results": {"notes": ["The mean ε₁ first rises through zero at 0.80 eV, but with an ε₂ of 32 that is too damped to count as a plasmon. The lowest zero that is sharp, or has little loss, is the plasmon at 14.38 eV.", "Up to 8 eV, the mean ε₂ of the transitions between bands has local peaks of 19 at 2.3 eV and 18 at 4.3 eV. It is already over 1 at 0.3 eV, the lowest energy that is looked at, so no onset is given. A clear window, in which it stays under 1 just above the plasmon, is looked for only where the plasmon lies under 5 eV.", "Between 0.5 and 5 eV, a small sphere of it in water absorbs with its most prominent peak at 1.48 eV, where its cross-section for each volume is 10 μm² per μm³ and ε is 2.3 + 13i. By 5 eV that cross-section has risen further, to 38. The sphere's plasmon needs ε₁ near −3.5 and a small ε₂."]}, "run_times": {"this_property": ["r²SCAN single point with independent-particle optics (4 atoms, 1,024 k-points, 68 bands, k·p interpolation between the k-points): 65 s on 4 vCPUs (Intel Xeon)."]}}